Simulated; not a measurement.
{"formula": "MnPd3", "space_group": "I4/mmm", "property": "vacancy", "of": {"defect": "Mn vacancy", "charge": 0}, "method": {"name": "r²SCAN supercell, relaxed in a fixed cell", "program": "dft", "known_error": "In 25 pure metals the vacancy's energy was 0.3 eV from the measured one on average and up to 1.1 eV off; no alloy or metallic compound was checked, and of magnetic compounds only two oxides, whose O vacancies were 0.3 and 0.9 eV too high."}, "notes": ["It is in an antiferromagnetic supercell of 80 atoms that repeats every 8.7 Å.", "In the compound the chemical potential of Mn is at most its element's, and wherever it is lower, the vacancy costs less by as much.", "The remaining notes are on the crystal's structure and ground state.", "r²SCAN can give a metal moments that are too large, or that the real one lacks, and can choose the wrong order."], "values": {"formation_energy_with_its_atom_put_in_its_element_eV": 2.72, "the_same_with_no_atom_moved_eV": 2.76, "element_as": "antiferromagnetic δ-Mn (space group Im-3m, lower in r²SCAN than its usual form)", "change_of_net_moment_muB": 3.9}, "structure": {"cell": {"a": 3.897, "c": 15.654}, "sites": [["Mn", "4e", 0, 0, 0.1243], ["Pd", "4c", 0, 0.5, 0], ["Pd", "4d", 0, 0.5, 0.25], ["Pd", "4e", 0, 0, 0.3749]], "relaxed_in": "r²SCAN", "starting_structure": "a measured one from the Crystallography Open Database"}, "ground_state": {"method": "r²SCAN", "program": "dft", "energy_above_hull_meV_per_atom": 0, "magnetic_order": "antiferromagnetic"}, "notes_on_the_results": {"notes": ["Relaxing moves the nearest atoms: 12 Pd by 0.02 Å inwards on average.", "A learned potential (PET-OMat) gave DFT its first guess, and found no other low minimum by pushing the atoms around this vacancy."]}, "run_times": {"this_property": ["The learned potential PET-OMat, relaxations of a supercell with a vacancy (79 atoms, 1 defect position): 32 s on 16 vCPUs (Intel Xeon).", "r²SCAN relaxation in a fixed cell, 2 runs (18 k-points, spin-polarised): 4.5 min (79 atoms, 3 steps) and 5.1 min (80 atoms, 4 steps) on 16 vCPUs (AMD EPYC).", "r²SCAN single point, 2 runs (spin-polarised): 3.2 min (16 atoms, 700 k-points) and 3.8 min (79 atoms, 18 k-points) on 16 vCPUs (AMD EPYC).", "r²SCAN single point (16 atoms, 90 k-points, spin-polarised): 38 s on 4 vCPUs (AMD EPYC).", "r²SCAN single point (79 atoms, 140 k-points, spin-polarised): 16 min on 32 vCPUs (Intel Xeon).", "Together these used 13 vCPU-hours.", "Its runs, timed or not, include those on the perfect crystal, but not any shared ones behind its element's energy."]}}